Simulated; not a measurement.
{"formula": "BaAsSe2", "space_group": "C2", "property": "relaxed structure and formation energy", "method": {"name": "r²SCAN+rVV10", "program": "dft"}, "notes": ["A learned potential took the relaxation's first steps, and DFT finished it. No distortion of lower symmetry was looked for, except any that an order of spins or orbitals brings, so the crystal may be unstable against one.", "The hull is built from a list of measured and predicted phases of these elements, in the same method. Most of those were relaxed by a learned potential and then loosely by DFT, which in a few left the potential's cell as it was.", "A label such as Se1 counts that element's sites, in the structure's order.", "The formation energy is relative to bcc Ba, grey As and trigonal Se.", "Our list of phases has no other structure of this formula, so none was compared.", "The gap in r²SCAN+rVV10 is typically 20 to 30% too narrow, by our tests."], "structure": {"cell": {"a": 12.463, "b": 6.481, "c": 6.125, "beta": 91.24}, "sites": [["Ba", "4c", 0.1818, 0, 0.2499], ["As", "4c", 0.0172, 0.5357, 0.6987], ["Se", "4c", 0.0799, 0.879, 0.7483], ["Se", "4c", 0.1743, 0.5029, 0.2437]], "relaxed_in": "r²SCAN+rVV10", "before_relaxation": {"source": "a calculated one from the Alexandria database", "space_group": "C2", "cell": {"a": 12.619, "b": 6.598, "c": 6.233, "beta": 91.18}, "sites": [["Ba", "4c", 0.1796, 0, 0.2499], ["As", "4c", 0.0179, 0.5447, 0.6975], ["Se", "4c", 0.0801, 0.8872, 0.7475], ["Se", "4c", 0.1744, 0.505, 0.2455]]}}, "values": {"formation_energy_eV_per_atom": -1.238, "energy_above_hull_meV_per_atom": 77, "cohesive_energy_eV_per_atom": 3.91, "band_gap_eV": 1.43, "gap_is_direct": false, "least_direct_gap_eV": 1.5, "density_g_per_cm3": 4.97, "volume_Å3_per_atom": 30.91, "magnetic_order": "none", "dimensions_of_bonding": 3, "is_polar": true, "nearest_neighbours_Å": {"As–Se": 2.38, "Ba–Se": 3.22}, "neighbours": {"Ba": "8 Se at 3.22 to 3.85 Å and 1 As at 3.77 Å [1 more As at 3.92 Å]", "As": "2 Se at 2.38 and 2.43 Å, 1 As at 2.46 Å and 1 Ba at 3.77 Å", "Se1": "1 As at 2.38 Å and 4 Ba (3 at 3.35 to 3.42 and 1 at 3.85 Å)", "Se2": "1 As at 2.43 Å and 4 Ba (1 at 3.22, 1 at 3.26 and 2 at 3.55 Å)"}, "lowest_mixture_of_other_formulas": [{"formula": "Ba2As2Se5", "space_group": "P2_1", "share_of_atoms": 0.75, "formation_energy_eV_per_atom": -1.222, "structure_is_from": "the Materials Project"}, {"formula": "BaSe", "space_group": "Fm-3m", "share_of_atoms": 0.167, "formation_energy_eV_per_atom": -2.395, "structure_is_from": "the Materials Project"}, {"formula": "As", "share_of_atoms": 0.083}], "energy_above_that_mixture_meV_per_atom": 77}, "notes_on_the_results": {"notes": ["Through its 8 Se, Ba shares faces with 4 Ba, edges with 4 Ba, and corners with 4 Ba. That count leaves out As.", "No moments survive from a start with parallel spins.", "The band gap is indirect, from Γ to the zone-boundary point k = (0.5, 0.5, 0). The least direct gap lies at the zone-boundary point k = (0.5, 0.5, 0). Here k is in the reciprocal axes of the conventional cell."], "on_the_method": {"known_error": "On compounds with a large volume per atom in our tests, it missed measured formation enthalpies by 0.06 eV per atom and volumes by 1.7% on average. Its competing phases and elements may have used any of our builds. Put on one zero, their energies agreed within 0.13 meV per atom in nine of ten, but about one magnetic run in fifty ended in another state."}}, "run_times": {"relaxation_and_ground_state": ["The learned potential PET-MAD, first guess at the structure, which DFT may not use (8 atoms): 10 s on 4 vCPUs (AMD EPYC).", "r²SCAN+rVV10 single point, 2 runs (8 atoms): 17 s (36 k-points, spin-polarised) and 20 s (144 k-points) on 4 vCPUs (AMD EPYC).", "r²SCAN+rVV10 relaxation (8 atoms, 36 k-points, 7 steps): 22 s on 4 vCPUs (AMD EPYC).", "r²SCAN+rVV10 single point with band energies (8 atoms, 48 k-points, bands at 92 k-points): 12 s on 16 vCPUs (AMD EPYC).", "r²SCAN+rVV10 single point with band energies (8 atoms, 48 k-points, bands at 55 k-points): 23 s on 4 vCPUs (AMD EPYC).", "Together these used 9.3 vCPU-minutes."]}}